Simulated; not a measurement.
{"formula": "La4P2Te", "space_group": "R-3m", "property": "electric field gradients and quadrupole couplings", "method": {"name": "r²SCAN+rVV10", "program": "dft", "known_error": "In our tests on 74 crystals, none a known magnet or with a U, 83 quadrupole couplings lay typically 10% from the measured ones, but small ones can be far off, and in four salts with nearly degenerate d orbitals Fe's Mössbauer splittings were mostly 1.6 to 3 times too large."}, "notes": ["The gradients are for atoms at rest. Vzz is the tensor's principal value of largest size. A coupling is the size of eQVzz/h, for the isotope's tabulated quadrupole moment Q (Stone, IAEA, INDC(NDS)-0833, 2021). A site's number counts its element's sites in the structure's order.", "Spin–orbit coupling is left out, which can move the gradients at and beside Te. In our tests it moved some heavy elements' by next to nothing, and Bi's in Bi₂Se₃ by over half.", "The gradients are those of the magnetic state, whose order, uneven filling of the orbitals or slight distortion can give a site a gradient or an asymmetry that the structure's symmetry forbids. Where it makes a site's atoms differ, the largest is given. An NQR line leaves out the hyperfine field of that order, which would split it.", "The remaining notes are on the crystal's structure and ground state.", "r²SCAN+rVV10 can give a metal moments that are too large, or that the real one lacks, and can choose the wrong order."], "caution": "Some of these results are doubtful; see the notes after them.", "values": {"sites": {"La1": {"Vzz_1e21_V_per_m2": 1.65, "asymmetry": 0.0, "Vzz_axis": "along c", "isotope": "139La", "quadrupole_coupling_size_MHz": 8.24, "highest_NQR_line_MHz": 1.77}, "La2": {"Vzz_1e21_V_per_m2": -0.28, "asymmetry": 0.0, "Vzz_axis": "along c", "isotope": "139La", "quadrupole_coupling_size_MHz": 1.38, "highest_NQR_line_MHz": 0.295}, "P": {"Vzz_1e21_V_per_m2": 0.34, "asymmetry": 0.0}, "Te": {"Vzz_1e21_V_per_m2": 2.36, "asymmetry": 0.0}}}, "structure": {"cell": {"a": 4.278, "c": 42.301}, "sites": [["La", "6c", 0, 0, 0.128], ["La", "6c", 0, 0, 0.2828], ["P", "6c", 0, 0, 0.4225], ["Te", "3a", 0, 0, 0]], "relaxed_in": "r²SCAN+rVV10", "starting_structure": "a calculated one from the Alexandria database"}, "ground_state": {"method": "r²SCAN+rVV10", "program": "dft", "energy_above_hull_meV_per_atom": 53, "magnetic_order": "ferromagnetic", "kind_of_order_is_decided_in_this_method": false}, "notes_on_the_results": {"notes": ["At P and Te, a coarser mesh of k-points may change the gradient by up to a quarter, or by 0.04 × 10²¹ V/m² where it is small.", "The remaining notes are on the crystal's structure and ground state.", "The magnetic order is undecided, since the lowest states are too close to rank with confidence."]}, "run_times": {"this_property": ["r²SCAN+rVV10 single point with electric field gradients, 2 runs (7 atoms, spin-polarised): 63 s (1,024 k-points) and 2.4 min (2,000 k-points) on 16 vCPUs."]}}